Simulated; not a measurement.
{"formula": "Na2SrP2S6·8H2O", "space_group": "C2/c", "property": "orbital make-up of the electronic states", "method": {"name": "r²SCAN+rVV10, with Löwdin's projections of the states", "program": "our DFT code", "known_error": "In our tests on 61 crystals, our DFT code and VASP agreed within 0.05 eV on a centre and 1 point on a share nine times in ten, but another choice of orbitals often changes a share by 10 to 60% of itself, and typically moves a centre by 0.1 eV, or by 0.3 for an early metal's d and 0.7 for a metal's p."}, "notes": ["Our DFT code projects the states on free atoms' orbitals, made orthogonal by Löwdin's method, and our own script averages over energy, so counts and shares are approximate.", "A shell's centre is the mean energy of the middle 80% of its filled states, over all its element's atoms, and its marks are the means around their 10% and 90% points. Its count includes its share of the bonds, so a formally empty shell has one too.", "What a shell has below the lowest energy that is counted, as in the 2s bands of N, O and F, is left out, so its count can be short.", "Energies are from the valence-band top, and states are counted down to −12 eV. A shell may have gaps between its marks, so its centre is a mean and needn't be a level. Weight in a distant band can pull a mark far out, and the centre too.", "The shares of the highest filled and the lowest empty state are means over any states that are degenerate with them. Those within 0.3 eV can differ, since a flatter band nearby can outweigh that state.", "The empty d shell of Sr is projected on for the shares, and not for the counts.", "The d shell of Sr is wide enough to take in part of the neighbours' states, so its weight in the filled states can be too high.", "The remaining notes are on the crystal's structure and ground state.", "The gap in r²SCAN+rVV10 is typically 20 to 30% too narrow, by our tests."], "caution": "Some of these results are doubtful; see the notes after them.", "values": {"filled_shells": {"H 1s": {"electrons_per_atom": 0.4, "centre_eV": -7.61, "lower_mark_eV": -8.5, "upper_mark_eV": -4.0}, "P 3p": {"electrons_per_atom": 2.1, "centre_eV": -4.35, "lower_mark_eV": -7.2, "upper_mark_eV": -2.0}, "O 2p": {"electrons_per_atom": 5.0, "centre_eV": -4.88, "lower_mark_eV": -8.3, "upper_mark_eV": -2.5}, "S 3p": {"electrons_per_atom": 4.6, "centre_eV": -1.57, "lower_mark_eV": -4.8, "upper_mark_eV": -0.2}}, "shares_within_0.3_eV_of_the_valence_band_top_percent": {"S 3p": 91, "O 2p": 5, "H 1s": 1, "P 3p": 1, "the rest": 2}, "shares_within_0.3_eV_of_the_conduction_band_bottom_percent": {"S 3p": 38, "P 3p": 12, "H 1s": 3, "O 2p": 1, "Sr 4d": 1, "the rest": 46}, "shares_of_the_highest_filled_state_percent": {"S 3p": 94, "O 2p": 3, "H 1s": 1, "the rest": 1}, "shares_of_the_lowest_empty_state_percent": {"S 3p": 37, "P 3p": 7, "H 1s": 5, "O 2p": 1, "the rest": 50}}, "structure": {"cell": {"a": 14.652, "b": 9.267, "c": 14.115, "beta": 115.15}, "sites": [["Na", "4c", 0.25, 0.25, 0], ["Na", "4e", 0, 0.1785, 0.25], ["Sr", "4e", 0, 0.7444, 0.25], ["H", "8f", 0.0512, 0.0108, 0.9212], ["H", "8f", 0.042, 0.3117, 0.9801], ["H", "8f", 0.0654, 0.0259, 0.6249], ["H", "8f", 0.0892, 0.4417, 0.9501], ["H", "8f", 0.1408, 0.4469, 0.6944], ["H", "8f", 0.1488, 0.4867, 0.2959], ["H", "8f", 0.2043, 0.069, 0.8291], ["H", "8f", 0.2227, 0.2146, 0.7841], ["P", "8f", 0.201, 0.2371, 0.5431], ["O", "8f", 0.0088, 0.0303, 0.6444], ["O", "8f", 0.0865, 0.3352, 0.9463], ["O", "8f", 0.0991, 0.4733, 0.7303], ["O", "8f", 0.1894, 0.1729, 0.8253], ["S", "8f", 0.0679, 0.3274, 0.4497], ["S", "8f", 0.1891, 0.0221, 0.5647], ["S", "8f", 0.2214, 0.1636, 0.3168]], "relaxed_in": "r²SCAN+rVV10", "starting_structure": "a measured one from the Crystallography Open Database"}, "ground_state": {"method": "r²SCAN+rVV10", "program": "our DFT code", "energy_above_hull_meV_per_atom": 15, "magnetic_order": "none"}, "notes_on_the_results": {"notes": ["The rest of the states lies in shells that aren't named, such as most elements' outer s, or in no orbital, as between the atoms. At the conduction-band bottom it is so large that the named shells are a poor description. Most metals' empty p shells aren't projected on, so their neighbours' counts and shares take in part of that weight."]}, "run_times": {"this_property": ["Our DFT code, r²SCAN+rVV10 single point with density of states, 2 runs (70 atoms, 4×4×4 k-mesh, 8×8×8 k-mesh for the density of states): 5.2 to 5.3 min each on 16 vCPUs (AMD EPYC).", "Of these, the runs added for the analysis of the shells (methods run: r²SCAN+rVV10) used 85 vCPU-minutes.", "Of these, the runs added for the analysis of the band edges (methods run: r²SCAN+rVV10) used 83 vCPU-minutes.", "A calculation may also rest on runs that weren't added for it."]}}